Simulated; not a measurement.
{"title": "Ge dissolved in hexagonal NbN", "series": ["Ge in conducting nitrides, between the sites", "Ge in conducting nitrides, on a metal's site", "Ge in conducting nitrides, on a non-metal's site", "Guests in hexagonal NbN, between the sites", "Guests in hexagonal NbN, on the N site", "Guests in hexagonal NbN, on the Nb site"], "method": "Plane-wave PAW DFT in our DFT code, in a neutral periodic cell of the ideal crystal, of fixed size, at 0 K, with no zero-point energy or spin–orbit coupling. The learned potential PET-OMat-S 1.0 proposed starting structures, and gives none of the values. r²SCAN relaxed them with quicker settings: a 2×2×2 k-mesh, a smearing of 0.2 eV, coarser grids, larger cores for a host's late metals, and plane waves that fade out around 390 eV. r²SCAN's energies are single points at those structures, on a 6×6×6 mesh (interpolated from a coarser one) with that cutoff at 510 eV and a search for lower electronic and magnetic states, and are extrapolated from a smearing of 0.1 eV to none. PBEsol, RPBE and optB86b-vdW gave single points on the coarse mesh, with spin only where r²SCAN has moments and with those structures stretched to each one's own lattice, and take r²SCAN's correction for the mesh.", "definitions": "A solution energy is that of putting one guest atom in the crystal, and is positive where that costs energy. The guest comes from diamond-cubic Ge. A removed host atom goes to a reservoir at either of two limits. Each is where the host meets that pure element (body-centred cubic Nb; N₂ gas) or, if that comes first, where the other element's vacancies cost nothing. Each method has its own limits, which are named as in r²SCAN. These are outer bounds, which ignore antisites, the host's other compounds and any that the guest would form. A relaxation volume is by how much the defect would swell the crystal at a fixed shape (which the bulk modulus also assumes), from the cell's pressure. The strain energy is roughly what that swelling would take off the solution energy, and hasn't been taken off. A route's highest saddle includes the making of any vacancy, and so is its activation energy in equilibrium, along its easiest direction. Routes and sites that aren't listed aren't compared, and may be lower.", "known_errors": "These solution energies haven't been checked against measurements. Interstitials' barriers in compounds haven't been checked against measurements. In compounds, activation energies were on average 51% off the measured ones, and 9 of 10 were too high. That misses our mark for the values. In tests, a final mesh 1.6 times as dense moved 9 solution energies by 0.03 eV on average (0.9% of their size, and 0.06 eV at most). Cells of twice the size moved 15 solution energies by 0.05 eV on average (1.4% of their size, and 0.19 eV at most). VASP in our DFT code's place moved 9 solution energies by 0.01 eV on average (0.3% of their size, and 0.03 eV at most).", "doubts": ["Some of these results are doubtful; see the notes after them."], "host": {"name": "hexagonal NbN", "structure": "WC type", "space_group": "P-6m2 (187)", "r²SCAN lattice constants, Å": [2.953, 2.953, 2.876], "r²SCAN bulk modulus, GPa": 332, "supercell": "128 sites, at least 11.5 Å from their images", "formation energy, eV per atom": {"r²SCAN": -1.33, "PBEsol": -1.33, "RPBE": -0.95, "optB86b-vdW": -1.34}, "r²SCAN mean Bader charges, e": {"Nb": 1.59, "N": -1.59}, "r²SCAN chemical potentials, in eV from the pure elements'": {"Nb-rich": {"Nb": 0.0, "N": -2.66}, "N-rich": {"Nb": -2.66, "N": 0.0}}}, "sites": {"on the Nb site": {"solution energy, eV": {"against pure Nb": {"r²SCAN": 4.96, "PBEsol": 4.37, "RPBE": 4.3, "optB86b-vdW": 4.46}, "Nb-rich": {"r²SCAN": 4.96, "PBEsol": 4.37, "RPBE": 4.3, "optB86b-vdW": 4.46}, "N-rich": {"r²SCAN": 2.31, "PBEsol": 1.71, "RPBE": 2.39, "optB86b-vdW": 1.79}}, "agreement": "r²SCAN, PBEsol, RPBE and optB86b-vdW put its value against pure Nb from 4.30 to 4.96 eV, a spread of 13% of r²SCAN's value.", "in r²SCAN": {"guest's nearest atoms' distances, Å": {"N": [2.36, 2.36, 2.36, 2.36, 2.36, 2.37], "Nb": [2.88, 2.88, 2.91, 2.91, 2.92, 2.92, 2.92, 2.92]}, "guest's Bader charge, e": 0.62, "guest's Bader volume, Å³": 12.8, "guest's moment, μB": 0.0, "relaxation volume, Å³": 0.9, "those distances in the perfect crystal, Å": {"N": [2.23, 2.23, 2.23, 2.23, 2.23, 2.23], "Nb": [2.88, 2.88]}, "guest's distance from the site, Å": 0.0, "largest move of a host atom, Å": 0.14, "strain energy of the fixed cell, eV": 0.0, "atoms around the guest (x y z from it, Å)": "N 1.54 -0.89 1.55; N -1.54 -0.89 1.55; N 1.54 -0.89 -1.56; N 0.00 1.78 1.55; N -1.54 -0.89 -1.56; N 0.00 1.78 -1.56; Nb 0.00 0.00 2.88; Nb 0.00 0.00 -2.88; Nb 1.46 -2.52 0.00; Nb -1.46 -2.52 0.00; Nb 2.92 0.00 0.00; Nb -2.92 0.00 0.00; Nb 1.46 2.53 0.00; Nb -1.46 2.53 0.00"}}, "on the N site": {"solution energy, eV": {"against pure N": {"r²SCAN": 6.62, "PBEsol": 6.4, "RPBE": 5.74, "optB86b-vdW": 6.45}, "Nb-rich": {"r²SCAN": 3.96, "PBEsol": 3.74, "RPBE": 3.83, "optB86b-vdW": 3.78}, "N-rich": {"r²SCAN": 6.62, "PBEsol": 6.4, "RPBE": 5.74, "optB86b-vdW": 6.45}}, "agreement": "r²SCAN, PBEsol, RPBE and optB86b-vdW put its value against pure N from 5.74 to 6.62 eV, a spread of 13% of r²SCAN's value.", "in r²SCAN": {"guest's nearest atoms' distances, Å": {"Nb": [2.37, 2.37, 2.37, 2.37, 2.37, 2.37], "N": [2.93, 2.93, 2.99, 2.99, 2.99, 2.99, 2.99, 2.99]}, "guest's Bader charge, e": -0.87, "guest's Bader volume, Å³": 14.2, "guest's moment, μB": 0.0, "relaxation volume, Å³": 13.4, "those distances in the perfect crystal, Å": {"Nb": [2.23, 2.23, 2.23, 2.23, 2.23, 2.23], "N": [2.88, 2.88]}, "guest's distance from the site, Å": 0.0, "largest move of a host atom, Å": 0.14, "strain energy of the fixed cell, eV": 0.13, "atoms around the guest (x y z from it, Å)": "Nb 1.58 0.91 -1.51; Nb 0.00 -1.82 1.51; Nb 1.58 0.91 1.51; Nb -1.58 0.91 1.51; Nb 0.00 -1.83 -1.51; Nb -1.58 0.91 -1.51; N 0.00 0.00 -2.93; N 0.00 0.00 2.93; N 2.99 0.02 0.00; N 1.48 -2.60 0.00; N 1.51 2.58 0.00; N -1.48 -2.60 0.00; N -1.51 2.58 0.00; N -2.99 0.02 0.00"}}, "added, as an interstitial": {"solution energy, eV": {"r²SCAN": 9.66, "PBEsol": 9.45, "RPBE": 9.11, "optB86b-vdW": 9.4}, "agreement": "r²SCAN, PBEsol, RPBE and optB86b-vdW put it from 9.11 to 9.66 eV, a spread of 6% of r²SCAN's value.", "in r²SCAN": {"form": "The guest is on a site of N, 0.09 Å from its centre. An atom of N lies off the sites, 1.87 Å from the guest.", "guest's nearest atoms' distances, Å": {"N": [1.87], "Nb": [2.4, 2.4, 2.41, 2.42]}, "guest's Bader charge, e": -0.38, "guest's Bader volume, Å³": 13.1, "guest's moment, μB": 0.0, "relaxation volume, Å³": 23.0, "atoms around the guest (x y z from it, Å)": "N 1.23 -0.71 1.22; Nb 1.54 0.97 -1.56; Nb -0.07 -1.81 -1.56; Nb -1.63 0.94 1.51; Nb -1.63 0.94 -1.52; Nb -0.20 -1.92 1.49; Nb 1.57 1.13 1.49; N -0.06 0.04 -2.95; N -0.19 0.11 3.00; N 1.40 -2.67 -0.15; N 3.01 0.12 -0.15; N 1.45 2.66 -0.05; N -1.58 -2.59 -0.05; N -1.57 2.60 -0.01; N -3.04 0.05 -0.01", "strain energy of the fixed cell, eV": 0.4}}}, "compared": {"Nb-rich": {"lowest of these sites": {"r²SCAN": "N site", "PBEsol": "N site", "RPBE": "N site", "optB86b-vdW": "N site"}, "each route's highest saddle over the guest on its lowest site, eV": {"as an interstitial": {"r²SCAN": 8.37, "PBEsol": 8.06, "RPBE": 7.7, "optB86b-vdW": 8.03}, "by Nb vacancies": {"r²SCAN": 6.76, "PBEsol": 6.61, "RPBE": 5.55, "optB86b-vdW": 6.6}, "by N vacancies": {"r²SCAN": 5.62, "PBEsol": 5.18, "RPBE": 4.99, "optB86b-vdW": 5.23}}, "lowest of these routes": {"r²SCAN": "by N vacancies", "PBEsol": "by N vacancies", "RPBE": "by N vacancies", "optB86b-vdW": "by N vacancies"}}, "N-rich": {"lowest of these sites": {"r²SCAN": "Nb site", "PBEsol": "Nb site", "RPBE": "Nb site", "optB86b-vdW": "Nb site"}, "each route's highest saddle over the guest on its lowest site, eV": {"as an interstitial": {"r²SCAN": 10.02, "PBEsol": 10.09, "RPBE": 9.15, "optB86b-vdW": 10.01}, "by Nb vacancies": {"r²SCAN": 3.09, "PBEsol": 3.32, "RPBE": 3.17, "optB86b-vdW": 3.25}, "by N vacancies": {"r²SCAN": 12.59, "PBEsol": 12.54, "RPBE": 10.25, "optB86b-vdW": 12.56}}, "lowest of these routes": {"r²SCAN": "by Nb vacancies", "PBEsol": "by Nb vacancies", "RPBE": "by Nb vacancies", "optB86b-vdW": "by Nb vacancies"}}}, "notes_on_the_results": {"doubts": ["The route by N vacancies has doubts, which its own record lists."]}, "run_times": ["r²SCAN relaxation of the perfect supercell, in our DFT code (128 atoms): 78 s on 16 vCPUs (AMD EPYC).", "r²SCAN single points at the full cutoff, on the fine mesh with a search for lower electronic states, and on the coarse mesh, in our DFT code (128 atoms): 542 s on 16 vCPUs (AMD EPYC).", "single points in PBEsol, RPBE, optB86b-vdW, in our DFT code (128 atoms): 111 s on 8 vCPUs (AMD EPYC).", "relaxations of a reference crystal or molecule in each functional, in our DFT code, 8 runs (1 to 8 atoms): 7 to 21 s each on 8 vCPUs (AMD EPYC).", "a search for single sites' forms with the learned potential PET-OMat-S 1.0, which only proposes structures, 2 runs (128 atoms): 107 to 118 s each on 4 vCPUs (AMD EPYC).", "r²SCAN relaxations of one site, in our DFT code, 2 runs (128 atoms): 107 to 113 s each on 8 vCPUs (AMD EPYC 9755).", "r²SCAN single points at the full cutoff, on the fine mesh with a search for lower electronic states, and on the coarse mesh, in our DFT code, 8 runs (128 to 129 atoms): 33 to 43 s each on one H100.", "single points in PBEsol, RPBE, optB86b-vdW, in our DFT code, 3 runs (128 to 129 atoms): 10 to 31 s each on one H100.", "a search for forms and paths with the learned potential PET-OMat-S 1.0, which only proposes structures (129 atoms): 7,453 s on 8 vCPUs (AMD EPYC).", "a stretch of the search for the lowest path, which is many r²SCAN relaxations and elastic bands, in our DFT code (129 atoms): 1,152 s on one H100."]}